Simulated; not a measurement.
{"formula": "Ti2VIr2CuAl2", "space_group": "P-4m2", "property": "orbital make-up of the electronic states", "method": {"name": "r²SCAN, with Löwdin's projections of the states", "program": "our DFT code", "known_error": "In our tests on 61 crystals, our DFT code and VASP agreed within 0.05 eV on a centre and 1 point on a share nine times in ten, but another choice of orbitals often changes a share by 10 to 60% of itself, and typically moves a centre by 0.1 eV, or by 0.3 for an early metal's d and 0.7 for a metal's p."}, "notes": ["Our DFT code projects the states on free atoms' orbitals, made orthogonal by Löwdin's method, and our own script averages over energy, so counts and shares are approximate.", "A shell's centre is the mean energy of the middle 80% of its filled states, over all its element's atoms, and its marks are the means around their 10% and 90% points. Its count includes its share of the bonds, so a formally empty shell has one too.", "Energies are from the Fermi level, and states are counted down to −12 eV, or −17 for Ti 3d, V 3d and Al 3p. A shell may have gaps between its marks, so its centre is a mean and needn't be a level. Weight in a distant band can pull a mark far out, and the centre too.", "Densities of states are of both spins, and are converged to about 5%, except beside narrow peaks and in dips. Those at the Fermi level are averaged over about 0.1 eV, so beside a steep edge they take in its tail.", "The rest of the states lies in shells that aren't named, such as most elements' outer s, or in no orbital, as between the atoms. Most metals' empty p shells aren't projected on, so their neighbours' counts and shares take in part of that weight.", "These states are calculated without spin–orbit coupling, which would split Ir 5d.", "The remaining notes are on the crystal's structure and ground state.", "r²SCAN can give a metal moments that are too large, or that the real one lacks, and can choose the wrong order."], "values": {"filled_shells": {"Ti 3d": {"electrons_per_atom": 2.9, "centre_eV": -2.38, "lower_mark_eV": -5.2, "upper_mark_eV": -0.5}, "V 3d": {"electrons_per_atom": 3.9, "centre_eV": -1.73, "lower_mark_eV": -4.3, "upper_mark_eV": -0.7}, "Ir 5d": {"electrons_per_atom": 8.0, "centre_eV": -3.43, "lower_mark_eV": -5.1, "upper_mark_eV": -1.7}, "Cu 3d": {"electrons_per_atom": 9.7, "centre_eV": -3.42, "lower_mark_eV": -4.5, "upper_mark_eV": -2.2}, "Al 3p": {"electrons_per_atom": 2.6, "centre_eV": -3.56, "lower_mark_eV": -6.3, "upper_mark_eV": -0.8}}, "states_at_the_fermi_level_per_eV_per_atom": 0.23, "mean_states_per_eV_per_atom_in_ranges_from_the_fermi_level": {"−1.5 to 0 eV": 0.69, "−0.3 to 0 eV": 0.32, "0 to 0.3 eV": 0.17, "0 to 1.5 eV": 0.46}, "shares_at_the_fermi_level_percent": {"Ti 3d": 33, "Ir 5d": 19, "Al 3p": 17, "V 3d": 12, "Cu 3d": 8, "the rest": 11}, "states_at_the_fermi_level_per_eV_per_atom_of_its_element": {"Ti 3d": 0.3, "V 3d": 0.22, "Ir 5d": 0.18, "Cu 3d": 0.15, "Al 3p": 0.15}}, "structure": {"cell": {"a": 4.3, "c": 6.125}, "sites": [["Ti", "2g", 0, 0.5, 0.2494], ["V", "1a", 0, 0, 0], ["Ir", "1b", 0.5, 0.5, 0], ["Ir", "1d", 0, 0, 0.5], ["Cu", "1c", 0.5, 0.5, 0.5], ["Al", "2g", 0, 0.5, 0.7421]], "relaxed_in": "r²SCAN", "starting_structure": "a calculated one from the Open Quantum Materials Database"}, "ground_state": {"method": "r²SCAN", "program": "our DFT code", "energy_above_hull_meV_per_atom": 0, "magnetic_order": "ferromagnetic"}, "notes_on_the_results": {"notes": ["Within 1.5 eV of the Fermi level the density of states, per eV and atom and averaged over about 0.1 eV, is highest (1.08) at −1.15 eV. It stays above half of that from −1.83 to −0.68 eV, which reaches beyond those 1.5 eV. Within 1.5 eV of the Fermi level it is lowest (0.16) at +0.20 eV."]}, "run_times": {"this_property": ["Our DFT code, r²SCAN single point with density of states (8 atoms, 384 k-points, 2,475-point k-mesh for the density of states, spin-polarised): 46 s on 16 vCPUs (AMD EPYC)."]}}